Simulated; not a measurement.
{"formula": "In2SbAs", "space_group": "P-4m2", "property": "surface energy and work function", "of": {"face": "(0 0 1)", "terminations": ["In, with As at 1.47 Å beneath it as cut", "Sb, with In at 1.68 Å beneath it as cut"]}, "method": {"name": "r²SCAN+rVV10 on a slab", "program": "dft", "known_error": "In our r²SCAN tests, work functions were 0.2 eV too low on average and up to 0.7 (37 faces of 16 crystals), and five elements' mean surface energies within 21% of measurement; compounds' are untested."}, "notes": ["The surface stress is rough: in our test on one face of a metal, it went from 0.8 to 1.9 N/m with the mesh and the thickness.", "The cut breaks 10.1 In–Sb (2.79 Å) bonds per nm², for the two new faces together.", "The slab's two sides differ, so its energy and stress are their means, and any pair of numbers is in the order of the terminations.", "The slab is bare and stoichiometric. A learned potential (PET-OMat) chose its cut and starting positions, from which r²SCAN+rVV10 relaxed it, with its middle held. A reconstruction may have been missed, and no other thickness was tried.", "The values leave out spin–orbit coupling."], "caution": "Some of these results are doubtful; see the notes after them.", "structure": {"cell": {"a": 4.456, "c": 6.309}, "sites": [["In", "2g", 0, 0.5, 0.2669], ["Sb", "1a", 0, 0, 0], ["As", "1c", 0.5, 0.5, 0.5]], "relaxed_in": "r²SCAN+rVV10", "starting_structure": "an ordered model of a disordered alloy, made by putting other elements into a structure from the Materials Project or the Crystallography Open Database and relaxing it with the learned potential PET-OMat", "slab": {"atoms": 16, "thickness_A": 12.6, "surface_cell": {"a": 4.46, "b": 8.91, "gamma": 90.0}}}, "values": {"mean_surface_energy_J_per_m2": 0.87, "work_function_eV": [3.66, 5.34], "mean_tensile_surface_stress_averaged_over_directions_N_per_m": 0.8, "outer_atoms_move_out_from_slab_middle_A": [{"In": {"least": -0.49, "greatest": -0.09}}, {"Sb": 0.11}]}, "ground_state": {"method": "r²SCAN+rVV10", "program": "dft", "energy_above_hull_meV_per_atom": 23, "magnetic_order": "none"}, "notes_on_the_results": {"notes": ["Relaxing forms new Sb–Sb bonds of 2.85 Å, and doubles the face's cell.", "It moves In atoms by up to 1.2 Å, so the values are of a face that has rearranged, and may no longer end as it was cut.", "Another cut of this face gives 0.74 J/m², as the mean of its two sides.", "The remaining notes are on the crystal's structure and ground state.", "Another structure of this formula, one from Alexandria in space group I-42d, lies 13 meV per atom below the crystal.", "The ground state's bands, in r²SCAN+rVV10, touch or overlap only slightly, and that functional can close a real gap."]}, "run_times": {"this_property": ["The learned potential PET-OMat, first guess at the structure, which DFT may not use (4 atoms): 9 s on 4 vCPUs (Intel Xeon).", "The learned potential PET-OMat, screening and relaxations of candidate slabs, 3 runs (at most 112 atoms): from 27 s (1 face) to 4.2 min (12 faces) on 16 vCPUs (AMD EPYC), summing to 5.4 min.", "r²SCAN+rVV10 relaxation in a fixed cell, 4 runs (cell with vacuum): from 18 s (16 atoms, 36 k-points, 5 steps) to 61 s (28 atoms, 30 k-points, 5 steps) on 16 vCPUs (AMD EPYC), summing to 2.6 min.", "r²SCAN+rVV10 single point, 6 runs: from 12 s (8 atoms, 891 k-points) to 54 s (28 atoms, 63 k-points, cell with vacuum) on 16 vCPUs (AMD EPYC), summing to 3.0 min.", "r²SCAN+rVV10 single point, 2 runs (4 atoms): 30 s (1,755 k-points) and 2.3 min (1,890 k-points) on 4 vCPUs.", "r²SCAN+rVV10 single point with band energies, 3 runs (cell with vacuum): from 21 s (16 atoms, 81 k-points, bands at 13 k-points) to 85 s (16 atoms, 117 k-points, bands at 26 k-points) on 16 vCPUs, summing to 2.9 min.", "Together these used 3.9 vCPU-hours.", "These runs were for 4 cuts of its faces together."]}}